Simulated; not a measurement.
{"formula": "MgZnSn2As4", "space_group": "I-4", "property": "point defect", "of": {"defect": "Sn vacancy", "site": ["Sn", "2d", 0, 0.5, 0.75]}, "method": {"name": "r²SCAN+rVV10 supercell at one k-point, searched from several starting structures in PBEsol, corrected for its size, and set against HSE06's band edges", "program": "VASP 6.6.1, with our DFT code for the band edges and the permittivity, and pydefect 0.10.1 for the correction", "known_error": "This sort of defect wasn't checked systematically, but donors' levels deeper than 0.1 eV were 0.4 eV from measured ones on average, and anion vacancies' 0.6 eV; formation energies were 0.5 eV off for Schottky and Frenkel pairs, nearly all in halides, and a like calculation of neutral oxygen vacancies was 0.8 eV off."}, "notes": ["Charges from +2 to −4 were calculated, in a supercell of 48 atoms whose images lie 11.1 Å apart. There, at one mean-value k-point, away from Γ, VASP relaxed 39 defect structures with PBEsol, and then, with r²SCAN+rVV10, the best at each charge that the defect held. A relaxation stops, often at its first step in the second functional, once it is predicted to gain under 4 meV more in the first or 8 meV in the second, and that gain is counted. One that runs out of steps may have up to 50 meV left. The size correction (after Kumagai and Oba) uses a static permittivity of 13.6 to 14.1 by axis. Of two sites it is on the one that is lowest at a charge of −4, by 0.30 eV in PBEsol. Its other charges were started only there, and on another site its levels may differ.", "At a charge of −2 or above, the vacancy's holes can bond the anions around it in many ways. So further starting structures brought those anions together, or moved one towards the empty site. The most promising new structures, if any, were also relaxed in r²SCAN+rVV10, and count where it finds them clearly lower. A still lower one isn't ruled out."], "caution": "Some of these results are doubtful; see the notes after them.", "structure": {"cell": {"a": 5.942, "c": 11.848}, "sites": [["Mg", "2a", 0, 0, 0], ["Zn", "2c", 0, 0.5, 0.25], ["Sn", "2b", 0, 0, 0.5], ["Sn", "2d", 0, 0.5, 0.75], ["As", "8g", 0.2376, 0.2593, 0.1288]], "relaxed_in": "r²SCAN+rVV10", "starting_structure": "a calculated one from the Open Quantum Materials Database"}, "values": {"host_band_gap_eV": 0.97, "stable_charges": [0], "transition_levels": [], "formation_energy_with_fermi_level_at_valence_band_top_eV": {"+2": 1.79, "0": 1.76, "-1": 3.14, "-2": 4.44}, "formation_energy_with_fermi_level_in_mid_gap_eV": 1.76, "growth_for_these_energies": {"favours_the_defect": "most", "chemical_potentials_from_elements_at_0_K_eV": {"Sn": -0.22}, "in_equilibrium_with": ["the phases into which the crystal would decompose, in its place", "solid MgSnAs₂ from the Materials Project", "solid Mg₃As₂ from the Materials Project", "solid MgAs₄ from the Materials Project"]}, "opposite_growth": {"chemical_potentials_from_elements_at_0_K_eV": {"Sn": 0.0}, "in_equilibrium_with": ["the phases into which the crystal would decompose, in its place", "elemental Sn"], "adds_to_formation_energy_eV": 0.22}}, "ground_state": {"method": "r²SCAN+rVV10", "program": "our DFT code", "energy_above_hull_meV_per_atom": 8, "magnetic_order": "none"}, "notes_on_the_results": {"notes": ["Aligned by the mean electrostatic potential, HSE06's valence-band top lies 0.18 eV below r²SCAN+rVV10's, and its conduction-band bottom 0.17 eV above r²SCAN+rVV10's, whose gap is 0.62 eV with the supercell's settings. These values leave out spin–orbit coupling, which narrows the ground state's gap by 0.08 eV. Unless it is said below, a deep level stays put while those edges move, so its depth changes by that edge's shift.", "The defect is neutral at every Fermi level, with no level in the gap. No positive state was found to be stable in the gap (though the crossing (+2/0) lies only 0.02 eV inside the valence band). No negative state was found to be stable in the gap (though the crossing (0/−1) lies only 0.40 eV inside the conduction band).", "At a charge of 0, one As atom nearby moves 2.5 Å, into the empty site, and then has 3 As at 2.49 Å.", "At a charge of +2 it or the atoms near it can rearrange, but the best such structure that was found misses being stable by 0.03 eV where it comes nearest: one As atom nearby moves 2.5 Å, into the empty site, and then has 3 As at 2.46 to 2.49 Å.", "These energies put the crystal 8 meV per atom above its competing phases of other formulas, which is within the functional's error, so it is taken as level with them, which narrows the chemical potentials' range or fixes them.", "With the Fermi level at the valence-band top, the formation energy is 5.78 eV at a charge of −3 and 7.08 eV at −4. By these runs those charges are never stable, and in a larger cell the defect may not keep them.", "At a charge of 0 it has in effect become As on Sn's site beside a vacancy of As. No barrier to that change was calculated, so a plain vacancy may persist, with other levels. Only the nearest neighbours are listed, so longer bonds may be left out.", "The remaining notes are on the crystal's structure and ground state.", "At its size, the gap in r²SCAN+rVV10 is typically 20 to 40% too narrow, by our tests, and can be under half the real one."]}, "run_times": {"this_property": ["Our DFT code, r²SCAN single point, 2 runs (8 atoms): 8 s (4×4×4 k-mesh) and 13 s (200 k-points) on 4 vCPUs.", "Our DFT code, r²SCAN single point with band energies, 3 runs (8 atoms): from 9 s (5×5×5 k-mesh, bands at 4 k-points) to 29 s (128 k-points, bands at 97 k-points) on 4 vCPUs (AMD EPYC), summing to 49 s.", "Our DFT code, HSE06 single point with band energies (8 atoms, 75 k-points, bands at 1 k-point): 51 s on 16 vCPUs (AMD EPYC).", "Our DFT code, r²SCAN DFPT Γ-point phonons, permittivity and Born charges with their ground state (8 atoms, 200 k-points, further k-points of its own for the field's response): 2.3 min on 16 vCPUs (AMD EPYC).", "pydefect, finite-size charge corrections, 34 runs: 2 to 4 s each on 4 vCPUs, summing to 79 s.", "Its runs, timed or not, include those on the perfect crystal, and any on an element, but not those behind its hull of competing phases."]}}